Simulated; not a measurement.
{"subject": "Diffusion of Zr along the Σ11 (332)[1-10] symmetric tilt boundary of Cu (fcc)", "series": ["Solutes and the host's own atoms diffusing along the Σ11 (332)[1-10] symmetric tilt boundary of Cu (fcc), in which the moving element changes", "Diffusion of Zr along grain boundaries of Cu (fcc), in which the boundary changes", "Diffusion of Zr along the Σ11 (332)[1-10] symmetric tilt boundary of metals, in which the host changes"], "method": "Plane-wave PAW r²SCAN, at a cutoff of 450 eV, with no spin–orbit coupling, zero-point energy, tunnelling or entropy. The periodic cell has 248 sites and one defect, 10.1 Å from its images. Its size is fixed, as are the atoms at its second boundary, 12.1 Å away. The perfect crystal's cell has 108 sites, and meshes that are about as dense. A learned potential proposed the defect's forms and the hops between them, some of several atoms at once, within about 4.5 Å of the boundary. An optimiser of ours then relaxed on r²SCAN's forces the forms that might be lowest, and the forms and saddles of the lowest routes, aiming at 0.03 eV/Å, on 4 k-points and with a Gaussian smearing of 0.25 eV. Those runs had no spin. It passed by those of the host's hops that the potential, corrected by the case's DFT results, put about 0.3 eV or more under their route's top. Hops in which atoms pass from site to site in a ring round the cell were left out. Each relaxed hop was traced from end to end, in steps that move no atom by more than about 1 Å, so a short one may have no points but its ends and its top. No frequencies were calculated. Each energy is a single point on 21 k-points, with a search for lower electronic states, extrapolated from a smearing of 0.15 eV. There the program solves a few k-points and interpolates to the rest, and the search's trials take a coarser mesh. The other methods are such single points on r²SCAN's deciding structures, on 21 k-points, scaled to their own volume of Cu: PBEsol (360 eV, lengths × 0.9964) and RPBE (360 eV, lengths × 1.0269). Lengths, charges and moments are r²SCAN's. A route is a chain of hops that carries Zr on without end, at least partly along the named direction, and its migration barrier is its highest point over that defect's lowest form. A guest and its vacancy or extra atom travel together, within about half the cell's width, so routes on which they part are left out. Each activation energy counts from the lowest state in its own cell, so where the boundary binds the mover it can have a higher one than the crystal and still carry more. An activation energy adds the cost of forming that defect from the lowest state of Zr in the same cell, with the host's atoms taken from or given to the perfect crystal.", "known_errors": "In random cases without a gap, a second search, twice as hard and on another potential, changed the easiest direction's value by 0.03 eV on average (2% of the mean value), and by over 0.1 eV in 4 of 32, and the other direction's by 0.02 eV on average (1% of the mean value), and by over 0.1 eV in 3 of 32. In tests, mostly of metals' grain boundaries, a new search in a cell of about twice the area changed the easiest direction's value by 0.15 eV on average (8% of the mean value), and by over 0.1 eV in 7 of 12, and the other direction's by 0.13 eV on average (6% of the mean value), and by over 0.1 eV in 3 of 11. One ordered boundary or interface at 0 K isn't a real one, which is more disordered and has many routes.", "lab_check": "This sort missed its lab check, of activation energies in metals. Differences between guests in one metal were off by 0.41 eV, or 148% of their measured size. Differences between metals' self-diffusion were off by 0.50 eV, or 54% of their measured size. Most guests' measurements are of the triple product, which includes segregation, and were compared with the route's top over the guest in the perfect crystal. The median of three of our higher-energy boundaries stood for a polycrystal. Each was taken in its easiest direction, though a real polycrystal needs the harder ones too.", "clean_boundary": {"method": "r²SCAN", "crystal": "fcc", "sigma": 11, "disorientation_deg": 50.48, "energy_J_m2": 0.771, "excess_volume_A": 0.24, "work_of_separation_J_m2": 2.65, "roomiest_hole_radius_A": 2.02, "roomiest_hole_radius_in_the_bulk_A": 1.79, "repeat_in_coincidence_cells": 1, "found_by": "A search of 1,352 trials on interatomic potentials, ranked by the learned PET-MAD, varied the grains' slide, the boundary's number of atoms and its repeat, at the crystal's composition. r²SCAN relaxed the lowest candidates, and this is the lowest of those that ended soundly, or the simplest that ties with it."}, "doubts": ["Some of these results are doubtful; see the notes after them."], "in_the_perfect_crystal": [{"defect": "Zr on a site", "searched": {"PET-MAD": {"starts": 5, "forms": 1}, "r²SCAN": {"forms": 1}}, "forms": [{"form": "A", "Zr": {"neighbours_A": {"Cu": [2.63, 2.63, 2.63, 2.63, 2.63, 2.63, 2.63, 2.63, 2.63, 2.63, 2.64, 2.64]}, "next_atom_beyond_those_A": 3.56, "Voronoi_volume_A3": 12.9, "from_the_nearest_Cu_site_A": 0.0, "Bader_charge_e": 1.51}, "over_the_lowest_form_eV": {"r²SCAN": 0.0}}], "lowest_form_over_the_lowest_state_of_Zr_here_eV": {"r²SCAN": 0.0, "PBEsol": 0.0, "RPBE": 0.0}}, {"defect": "Zr in place of Cu, with one Cu vacancy", "searched": {"PET-MAD": {"starts": 20, "forms": 6, "paths": 9}, "r²SCAN": {"forms": 2, "paths": 2}}, "forms": [{"form": "A", "Zr": {"neighbours_A": {"Cu": [2.57, 2.57, 2.57, 2.57, 2.64, 2.64, 2.74, 2.74, 2.74, 2.74, 2.83]}, "next_atom_beyond_those_A": 3.25, "Voronoi_volume_A3": 14.6, "from_the_nearest_Cu_site_A": 0.35, "Bader_charge_e": 1.55}, "emptiest_Cu_site_before_it_was_emptied": {"neighbours_A": {"Cu": [2.53, 2.53, 2.53, 2.53, 2.53, 2.53, 2.53, 2.53, 2.53, 2.53, 2.53, 2.53]}, "next_atom_beyond_those_A": 3.58, "Voronoi_volume_A3": 11.4}, "nearest_atom_to_that_site_now_A": 2.18, "Zr_to_that_A": 2.18, "over_the_lowest_form_eV": {"r²SCAN": 0.0}}, {"form": "B", "Zr": {"neighbours_A": {"Cu": [2.62, 2.63, 2.63, 2.63, 2.63, 2.63, 2.63, 2.64, 2.64, 2.64, 2.65, 2.65]}, "next_atom_beyond_those_A": 3.54, "Voronoi_volume_A3": 12.9, "from_the_nearest_Cu_site_A": 0.03, "Bader_charge_e": 1.51}, "emptiest_Cu_site_before_it_was_emptied": {"neighbours_A": {"Cu": [2.53, 2.53, 2.53, 2.53, 2.53, 2.53, 2.53, 2.53, 2.53, 2.53, 2.53, 2.53]}, "next_atom_beyond_those_A": 3.58, "Voronoi_volume_A3": 11.4}, "nearest_atom_to_that_site_now_A": 2.42, "Zr_to_that_A": 4.36, "over_the_lowest_form_eV": {"r²SCAN": 0.24}}], "lowest_form_over_the_lowest_state_of_Zr_here_eV": {"r²SCAN": 0.86, "PBEsol": 0.96, "RPBE": 0.81}, "main_hops": [{"hop": 1, "between_forms": ["A", "A"], "atoms_that_move_A": [["Zr", 1.84]], "Zr_at_the_top": {"neighbours_A": {"Cu": [2.49, 2.49, 2.5, 2.5, 2.8, 2.81, 2.81, 2.81]}, "next_atom_beyond_those_A": 3.27, "Voronoi_volume_A3": 15.7, "Bader_charge_e": 1.59}, "top_over_its_two_ends_eV": {"r²SCAN": [0.28, 0.28]}, "top_over_the_lowest_form_eV": {"r²SCAN": 0.28}}, {"hop": 2, "between_forms": ["A", "B"], "atoms_that_move_A": [["Cu", 2.4]], "Cu_at_the_top": {"neighbours_A": {"Cu": [2.33, 2.34, 2.35, 2.35]}, "next_atom_beyond_those_A": 2.7, "Voronoi_volume_A3": 14.4, "Bader_charge_e": -0.0}, "top_over_its_two_ends_eV": {"r²SCAN": [0.7, 0.45]}, "top_over_the_lowest_form_eV": {"r²SCAN": 0.7}}], "lowest_route_in_any_direction": {"hops_in_a_repeat": 7, "repeat_A": 2.53, "highest_hop": 2, "migration_barrier_eV": {"r²SCAN": 0.7, "PBEsol": 0.71, "RPBE": 0.58}}}, {"defect": "Zr as an interstitial, or on a site beside an interstitial Cu atom", "not_calculated": "The learned potential put this defect's forms, and any routes that it found, over 1 eV above another's."}], "at_the_boundary": [{"defect": "Zr on a site", "searched": {"PET-MAD": {"starts": 27, "forms": 11}, "r²SCAN": {"forms": 2}}, "forms": [{"form": "A", "Zr": {"height_A": 1.37, "neighbours_A": {"Cu": [2.61, 2.61, 2.63, 2.63, 2.68, 2.69, 2.77, 2.77, 2.82, 2.86, 2.87, 2.93, 2.96]}, "next_atom_beyond_those_A": 3.62, "Voronoi_volume_A3": 14.5, "from_the_nearest_Cu_site_A": 0.22, "Bader_charge_e": 1.57}, "over_the_lowest_form_eV": {"r²SCAN": 0.0}}], "lowest_form_over_the_lowest_state_of_Zr_here_eV": {"r²SCAN": 0.32, "PBEsol": 0.28, "RPBE": 0.23}}, {"defect": "Zr in place of Cu, with one Cu vacancy", "searched": {"PET-MAD": {"starts": 270, "forms": 214, "paths": 291}, "r²SCAN": {"forms": 12, "paths": 10, "further_tops_looked_at": 6}}, "forms": [{"form": "A", "Zr": {"height_A": 0.24, "neighbours_A": {"Cu": [2.7, 2.7, 2.73, 2.75, 2.75, 2.8, 2.8, 2.84, 2.84, 2.91, 2.92, 3.12, 3.2, 3.2]}, "next_atom_beyond_those_A": 3.53, "Voronoi_volume_A3": 16.2, "from_the_nearest_Cu_site_A": 0.92, "Bader_charge_e": 1.65}, "emptiest_Cu_site_before_it_was_emptied": {"height_A": 0.59, "neighbours_A": {"Cu": [2.35, 2.4, 2.42, 2.42, 2.46, 2.46, 2.51, 2.51, 2.53, 2.53]}, "next_atom_beyond_those_A": 3.18, "Voronoi_volume_A3": 11.5}, "nearest_atom_to_that_site_now_A": 1.52, "Zr_to_that_A": 1.52, "over_the_lowest_form_eV": {"r²SCAN": 0.0}}, {"form": "B", "Zr": {"height_A": 0.74, "neighbours_A": {"Cu": [2.46, 2.57, 2.67, 2.7, 2.77, 2.82, 2.82, 2.83, 2.85, 2.87, 2.95]}, "next_atom_beyond_those_A": 3.2, "Voronoi_volume_A3": 15.8, "from_the_nearest_Cu_site_A": 0.42, "Bader_charge_e": 1.6}, "emptiest_Cu_site_before_it_was_emptied": {"height_A": 1.07, "neighbours_A": {"Cu": [2.35, 2.49, 2.49, 2.49, 2.49, 2.53, 2.53, 2.55, 2.65, 2.65, 2.92]}, "next_atom_beyond_those_A": 3.45, "Voronoi_volume_A3": 12.4}, "nearest_atom_to_that_site_now_A": 2.06, "Zr_to_that_A": 2.3, "over_the_lowest_form_eV": {"r²SCAN": 1.11}}, {"form": "C", "Zr": {"height_A": 1.1, "neighbours_A": {"Cu": [2.54, 2.58, 2.59, 2.67, 2.69, 2.7, 2.73, 2.76, 2.77, 2.79, 2.85, 3.13]}, "next_atom_beyond_those_A": 3.51, "Voronoi_volume_A3": 14.6, "from_the_nearest_Cu_site_A": 0.42, "Bader_charge_e": 1.54}, "emptiest_Cu_site_before_it_was_emptied": {"height_A": 0.59, "neighbours_A": {"Cu": [2.35, 2.4, 2.42, 2.42, 2.46, 2.46, 2.51, 2.51, 2.53, 2.53]}, "next_atom_beyond_those_A": 3.18, "Voronoi_volume_A3": 11.5}, "nearest_atom_to_that_site_now_A": 1.79, "Zr_to_that_A": 2.04, "host_atoms_well_off_their_sites": 1, "over_the_lowest_form_eV": {"r²SCAN": 1.45}}, {"form": "D", "Zr": {"height_A": 0.69, "neighbours_A": {"Cu": [2.45, 2.63, 2.64, 2.69, 2.71, 2.75, 2.79, 2.81, 2.81, 2.86, 2.99, 3.12]}, "next_atom_beyond_those_A": 3.3, "Voronoi_volume_A3": 15.3, "from_the_nearest_Cu_site_A": 0.43, "Bader_charge_e": 1.6}, "emptiest_Cu_site_before_it_was_emptied": {"height_A": 1.41, "neighbours_A": {"Cu": [2.46, 2.46, 2.46, 2.51, 2.51, 2.53, 2.53, 2.56, 2.58, 2.58, 2.65, 2.65]}, "next_atom_beyond_those_A": 3.53, "Voronoi_volume_A3": 11.5}, "nearest_atom_to_that_site_now_A": 2.18, "Zr_to_that_A": 2.56, "over_the_lowest_form_eV": {"r²SCAN": 1.52}}, {"form": "E", "Zr": {"height_A": 1.5, "neighbours_A": {"Cu": [2.56, 2.64, 2.65, 2.67, 2.67, 2.68, 2.69, 2.69, 2.69, 2.72, 2.94, 2.96]}, "next_atom_beyond_those_A": 3.28, "Voronoi_volume_A3": 14.1, "from_the_nearest_Cu_site_A": 0.39, "Bader_charge_e": 1.55}, "emptiest_Cu_site_before_it_was_emptied": {"height_A": 0.65, "neighbours_A": {"Cu": [2.49, 2.49, 2.51, 2.51, 2.53, 2.53, 2.56, 2.59, 2.59, 2.6, 2.61, 2.61]}, "next_atom_beyond_those_A": 3.6, "Voronoi_volume_A3": 11.8}, "nearest_atom_to_that_site_now_A": 2.15, "Zr_to_that_A": 3.51, "over_the_lowest_form_eV": {"r²SCAN": 2.21}}], "lowest_form_over_the_lowest_state_of_Zr_here_eV": {"r²SCAN": 0.0, "PBEsol": 0.0, "RPBE": 0.0}, "main_hops": [{"hop": 1, "between_forms": ["A", "one that isn't listed"], "atoms_that_move_A": [["Cu", 2.42], ["Cu", 1.08]], "Cu_at_the_top": {"height_A": 0.74, "neighbours_A": {"Cu": [2.26, 2.28, 2.3, 2.34, 2.49, 2.58, 2.71], "Zr": [2.56]}, "next_atom_beyond_those_A": 3.01, "Voronoi_volume_A3": 12.3, "Bader_charge_e": -0.21}, "top_over_the_lowest_form_eV": {"r²SCAN": 1.32}}, {"hop": 2, "between_forms": ["B", "B"], "atoms_that_move_A": [["Zr", 2.01]], "Zr_at_the_top": {"height_A": 0.8, "neighbours_A": {"Cu": [2.48, 2.55, 2.59, 2.6, 2.66]}, "next_atom_beyond_those_A": 3.0, "Voronoi_volume_A3": 16.7, "Bader_charge_e": 1.61}, "top_over_its_two_ends_eV": {"r²SCAN": [0.27, 0.27]}, "top_over_the_lowest_form_eV": {"r²SCAN": 1.38}}, {"hop": 3, "between_forms": ["C", "D"], "atoms_that_move_A": [["Zr", 2.29], ["Cu", 2.25]], "Zr_at_the_top": {"height_A": 1.35, "neighbours_A": {"Cu": [2.48, 2.49, 2.53, 2.6, 2.66, 2.67, 2.79, 2.8, 2.95]}, "next_atom_beyond_those_A": 3.11, "Voronoi_volume_A3": 15.6, "Bader_charge_e": 1.55}, "top_over_its_two_ends_eV": {"r²SCAN": [0.84, 0.76]}, "top_over_the_lowest_form_eV": {"r²SCAN": 2.29}}, {"hop": 4, "between_forms": ["E", "one that isn't listed"], "atoms_that_move_A": [["Cu", 2.06]], "Cu_at_the_top": {"height_A": 0.41, "neighbours_A": {"Cu": [2.38, 2.41, 2.49, 2.6, 2.6, 2.72, 2.82], "Zr": [2.77]}, "next_atom_beyond_those_A": 3.04, "Voronoi_volume_A3": 15.4, "Bader_charge_e": -0.06}, "top_over_the_lowest_form_eV": {"r²SCAN": 2.29}}, {"hop": 5, "between_forms": ["E", "C"], "atoms_that_move_A": [["Cu", 2.2], ["Cu", 0.9]], "Cu_at_the_top": {"height_A": 0.67, "neighbours_A": {"Cu": [2.31, 2.37, 2.37, 2.41, 2.52, 2.62, 2.77, 2.81], "Zr": [2.67]}, "next_atom_beyond_those_A": 2.95, "Voronoi_volume_A3": 13.3, "Bader_charge_e": -0.11}, "top_over_its_two_ends_eV": {"r²SCAN": [0.13, 0.89]}, "top_over_the_lowest_form_eV": {"r²SCAN": 2.34}}], "lowest_route_along_[1-10]": {"hops_in_a_repeat": 5, "repeat_A": {"[1-10]": 2.53, "[11-3]": 0.0}, "highest_hop": 2, "migration_barrier_eV": {"r²SCAN": 1.38, "PBEsol": 1.43, "RPBE": 1.22}}, "lowest_route_along_[11-3]": {"hops_in_a_repeat": 24, "repeat_A": {"[1-10]": 0.0, "[11-3]": 11.86}, "highest_hop": 5, "migration_barrier_eV": {"r²SCAN": 2.34, "PBEsol": 2.37, "RPBE": 1.93}}}, {"defect": "Zr as an interstitial, or on a site beside an interstitial Cu atom", "searched": {"PET-MAD": {"starts": 184, "forms": 97, "paths": 469}, "r²SCAN": {"forms": 19, "paths": 13, "further_tops_looked_at": 16}}, "forms": [{"form": "A", "Zr": {"height_A": 0.46, "neighbours_A": {"Cu": [2.64, 2.67, 2.67, 2.68, 2.71, 2.72, 2.73, 2.75, 2.75, 2.81, 2.83, 2.83, 2.87]}, "next_atom_beyond_those_A": 3.5, "Voronoi_volume_A3": 14.5, "from_the_nearest_Cu_site_A": 0.3, "Bader_charge_e": 1.6}, "Cu_atom_farthest_off_a_site": {"height_A": 0.45, "neighbours_A": {"Cu": [2.3, 2.31, 2.32, 2.33, 2.34, 2.37, 2.37, 2.49]}, "next_atom_beyond_those_A": 2.83, "Voronoi_volume_A3": 11.1, "from_the_nearest_Cu_site_A": 1.82}, "Zr_to_that_A": 2.83, "host_atoms_well_off_their_sites": 1, "over_the_lowest_form_eV": {"r²SCAN": 0.0}}, {"form": "B", "Zr": {"height_A": 1.37, "neighbours_A": {"Cu": [2.62, 2.62, 2.63, 2.64, 2.68, 2.68, 2.76, 2.77, 2.85, 2.9, 2.95, 2.95, 2.96]}, "next_atom_beyond_those_A": 3.57, "Voronoi_volume_A3": 14.8, "from_the_nearest_Cu_site_A": 0.22, "Bader_charge_e": 1.58}, "Cu_atom_farthest_off_a_site": {"height_A": 0.48, "neighbours_A": {"Cu": [2.28, 2.29, 2.3, 2.31, 2.32, 2.32, 2.37, 2.39]}, "next_atom_beyond_those_A": 3.19, "Voronoi_volume_A3": 10.9, "from_the_nearest_Cu_site_A": 1.95}, "Zr_to_that_A": 4.04, "host_atoms_well_off_their_sites": 1, "over_the_lowest_form_eV": {"r²SCAN": 0.08}}, {"form": "C", "Zr": {"height_A": 0.2, "neighbours_A": {"Cu": [2.69, 2.69, 2.72, 2.75, 2.76, 2.81, 2.81, 2.82, 2.83, 2.92, 2.94, 3.15, 3.26, 3.26]}, "next_atom_beyond_those_A": 3.5, "Voronoi_volume_A3": 16.2, "from_the_nearest_Cu_site_A": 0.98, "Bader_charge_e": 1.66}, "Cu_atom_farthest_off_a_site": {"height_A": 0.48, "neighbours_A": {"Cu": [2.31, 2.31, 2.32, 2.32, 2.34, 2.36, 2.44, 2.45, 2.48]}, "next_atom_beyond_those_A": 3.18, "Voronoi_volume_A3": 10.7, "from_the_nearest_Cu_site_A": 1.92}, "Zr_to_that_A": 5.29, "host_atoms_well_off_their_sites": 2, "over_the_lowest_form_eV": {"r²SCAN": 0.27}}, {"form": "D", "Zr": {"height_A": 0.64, "neighbours_A": {"Cu": [2.45, 2.61, 2.62, 2.64, 2.66, 2.8, 2.8, 2.82, 2.84, 2.88, 2.9, 3.19, 3.2, 3.22, 3.26]}, "next_atom_beyond_those_A": 3.6, "Voronoi_volume_A3": 14.8, "from_the_nearest_Cu_site_A": 0.43, "Bader_charge_e": 1.6}, "Cu_atom_farthest_off_a_site": {"height_A": 0.49, "neighbours_A": {"Cu": [2.26, 2.27, 2.28, 2.32, 2.32, 2.34, 2.37, 2.44]}, "next_atom_beyond_those_A": 3.09, "Voronoi_volume_A3": 10.9, "from_the_nearest_Cu_site_A": 1.87}, "Zr_to_that_A": 3.85, "host_atoms_well_off_their_sites": 1, "over_the_lowest_form_eV": {"r²SCAN": 0.27}}, {"form": "E", "Zr": {"height_A": 0.18, "neighbours_A": {"Cu": [2.68, 2.72, 2.74, 2.75, 2.76, 2.77, 2.79, 2.81, 2.83, 2.87, 2.88]}, "next_atom_beyond_those_A": 3.18, "Voronoi_volume_A3": 16.2, "from_the_nearest_Cu_site_A": 1.02, "Bader_charge_e": 1.65}, "Cu_atom_farthest_off_a_site": {"height_A": 0.47, "neighbours_A": {"Cu": [2.27, 2.28, 2.29, 2.3, 2.32, 2.33, 2.39, 2.42]}, "next_atom_beyond_those_A": 3.05, "Voronoi_volume_A3": 10.8, "from_the_nearest_Cu_site_A": 1.94}, "Zr_to_that_A": 5.31, "host_atoms_well_off_their_sites": 2, "over_the_lowest_form_eV": {"r²SCAN": 0.6}}, {"form": "F", "Zr": {"height_A": 0.93, "neighbours_A": {"Cu": [2.54, 2.57, 2.61, 2.63, 2.68, 2.72, 2.75, 2.8, 2.86, 2.91, 3.03, 3.1, 3.18]}, "next_atom_beyond_those_A": 3.2, "Voronoi_volume_A3": 14.8, "from_the_nearest_Cu_site_A": 0.61, "Bader_charge_e": 1.6}, "Cu_atom_farthest_off_a_site": {"height_A": 0.49, "neighbours_A": {"Cu": [2.22, 2.26, 2.29, 2.35, 2.36, 2.38, 2.58, 2.77], "Zr": [2.63]}, "next_atom_beyond_those_A": 3.02, "Voronoi_volume_A3": 11.2, "from_the_nearest_Cu_site_A": 1.76}, "Zr_to_that_A": 2.63, "host_atoms_well_off_their_sites": 2, "over_the_lowest_form_eV": {"r²SCAN": 0.71}}], "lowest_form_over_the_lowest_state_of_Zr_here_eV": {"r²SCAN": 0.96, "PBEsol": 0.97, "RPBE": 0.8}, "main_hops": [{"hop": 1, "between_forms": ["F", "F"], "atoms_that_move_A": [["Zr", 1.36], ["Cu", 1.18], ["Cu", 1.18]], "Zr_at_the_top": {"height_A": 0.99, "neighbours_A": {"Cu": [2.51, 2.56, 2.59, 2.59, 2.61, 2.7, 2.7, 2.87, 2.87]}, "next_atom_beyond_those_A": 3.24, "Voronoi_volume_A3": 15.3, "Bader_charge_e": 1.6}, "top_over_its_two_ends_eV": {"r²SCAN": [0.17, 0.17]}, "top_over_the_lowest_form_eV": {"r²SCAN": 0.88}}, {"hop": 2, "between_forms": ["C", "E"], "atoms_that_move_A": [["Cu", 2.12], ["Cu", 2.06], ["Cu", 1.86]], "Cu_at_the_top": {"height_A": 0.67, "neighbours_A": {"Cu": [2.35, 2.37, 2.39, 2.42, 2.47, 2.53, 2.53, 2.56, 2.88], "Zr": [2.87]}, "next_atom_beyond_those_A": 3.33, "Voronoi_volume_A3": 12.2, "Bader_charge_e": -0.12}, "top_over_its_two_ends_eV": {"r²SCAN": [0.64, 0.3]}, "top_over_the_lowest_form_eV": {"r²SCAN": 0.9}}, {"hop": 3, "between_forms": ["D", "A"], "atoms_that_move_A": [["Cu", 3.1], ["Cu", 2.41], ["Zr", 2.38], ["Cu", 1.97]], "Zr_at_the_top": {"height_A": 0.84, "neighbours_A": {"Cu": [2.53, 2.53, 2.58, 2.65, 2.73, 2.74, 2.75, 2.88, 2.92, 2.92, 2.94]}, "next_atom_beyond_those_A": 3.35, "Voronoi_volume_A3": 15.4, "Bader_charge_e": 1.6}, "top_over_its_two_ends_eV": {"r²SCAN": [1.67, 1.95]}, "top_over_the_lowest_form_eV": {"r²SCAN": 1.95}}], "lowest_route_along_[1-10]": {"hops_in_a_repeat": 7, "repeat_A": {"[1-10]": 2.53, "[11-3]": 0.0}, "highest_hop": 2, "migration_barrier_eV": {"r²SCAN": 0.9, "PBEsol": 0.96, "RPBE": 0.82}}, "lowest_route_along_[11-3]": {"hops_in_a_repeat": 12, "repeat_A": {"[1-10]": 5.06, "[11-3]": 11.86}, "highest_hop": 3, "migration_barrier_eV": {"r²SCAN": 1.95, "PBEsol": 2.07, "RPBE": 1.73}}}], "result": {"in the perfect crystal": {"carried_in_r²SCAN_by": "Zr in place of Cu, with one Cu vacancy", "activation_energy_eV": {"r²SCAN": 1.56, "PBEsol": 1.67, "RPBE": 1.38}}, "along [1-10]": {"carried_in_r²SCAN_by": "Zr in place of Cu, with one Cu vacancy", "activation_energy_eV": {"r²SCAN": 1.38, "PBEsol": 1.43, "RPBE": 1.22}}, "along [11-3]": {"carried_in_r²SCAN_by": "Zr in place of Cu, with one Cu vacancy", "activation_energy_eV": {"r²SCAN": 2.34, "PBEsol": 2.37, "RPBE": 1.93}}, "segregation_energy_eV_negative_if_bound": {"r²SCAN": -1.17, "PBEsol": -1.13, "RPBE": -0.9}, "easiest_top_over_the_lowest_state_in_the_perfect_crystal_eV": {"r²SCAN": 0.21, "PBEsol": 0.3, "RPBE": 0.32}, "easiest_direction_less_the_perfect_crystal_eV": {"r²SCAN": -0.18, "PBEsol": -0.24, "RPBE": -0.16}, "agreement": "The methods agree on the sign. In r²SCAN, PBEsol and RPBE the activation energy is lower along the boundary. They span 0.08 eV, or 33% of the largest.", "with_the_segregation_energy_counted": {"about": "That difference plus the segregation energy is the change in the activation energy of the flux of Zr, while it's dilute and in equilibrium with the perfect crystal. A strongly bound one soon fills its sites, and then gains less.", "easiest_direction_less_the_perfect_crystal_eV": {"r²SCAN": -1.34, "PBEsol": -1.37, "RPBE": -1.06}, "agreement": "The methods agree on the sign. In r²SCAN, PBEsol and RPBE that flux has a lower activation energy along the boundary. They span 0.31 eV, or 23% of the largest."}, "log10_rates": {"about": "The common logarithm of (kT/h) exp(−E/kT), per second, with that activation energy as E. The prefactor is assumed, and entropies and correlation are left out, so it may be off by a few powers of ten.", "at_100_C": {"easiest direction": {"r²SCAN": -5.7, "PBEsol": -6.4, "RPBE": -3.6, "spread": 2.8}, "perfect crystal": {"r²SCAN": -8.2, "PBEsol": -9.7, "RPBE": -5.7, "spread": 4.0}}, "at_400_C": {"easiest direction": {"r²SCAN": 2.8, "PBEsol": 2.4, "RPBE": 4.0, "spread": 1.6}, "perfect crystal": {"r²SCAN": 1.5, "PBEsol": 0.6, "RPBE": 2.8, "spread": 2.2}}}}, "structures": {"of": "Zr in place of Cu, with one Cu vacancy, at the boundary, relaxed in r²SCAN", "cell_A": [[10.1135, 0.0, 0.0], [5.0567, 11.8591, 0.0], [0.0, 0.0, 24.1077]], "boundary_at_z_A": 12.05, "symbols": "Cu Cu Cu Cu Cu Cu Cu Cu Cu Cu Cu Cu Cu Cu Cu Cu Cu Cu Cu Cu Cu Cu Cu Cu Cu Cu Cu Cu Cu Cu Cu Cu Cu Cu Cu Cu Cu Cu Cu Cu Cu Cu Cu Cu Cu Cu Cu Cu Cu Cu Cu Cu Cu Cu Cu Cu Cu Cu Cu Cu Cu Cu Cu Cu Cu Cu Cu Cu Cu Cu Cu Cu Cu Cu Cu Cu Cu Cu Cu Cu Cu Cu Cu Cu Cu Cu Cu Cu Cu Cu Cu Cu Cu Cu Cu Cu Cu Cu Cu Cu Cu Cu Cu Cu Cu Cu Cu Cu Cu Cu Cu Cu Cu Cu Cu Cu Cu Cu Cu Cu Cu Cu Cu Cu Cu Cu Cu Cu Cu Cu Cu Cu Cu Cu Cu Cu Cu Cu Cu Cu Cu Cu Cu Cu Cu Cu Cu Cu Cu Cu Cu Cu Cu Cu Cu Cu Cu Cu Cu Cu Cu Cu Cu Cu Cu Cu Cu Cu Cu Cu Cu Cu Cu Cu Cu Cu Cu Cu Cu Cu Cu Cu Cu Cu Cu Cu Cu Cu Cu Cu Cu Cu Cu Cu Cu Cu Cu Cu Cu Cu Cu Cu Cu Cu Cu Cu Cu Cu Cu Cu Cu Cu Cu Cu Cu Cu Cu Cu Cu Cu Cu Cu Cu Cu Cu Cu Cu Cu Cu Cu Cu Cu Cu Cu Cu Cu Cu Cu Cu Cu Cu Cu Cu Cu Cu Cu Zr", "lowest_form_A": [[1.26, 0.14, 0.59], [0.0, 2.31, 0.65], [1.26, 4.42, 1.07], [0.0, 6.72, 1.41], [1.26, 8.96, 1.5], [1.26, 3.03, 22.61], [0.0, 0.79, 22.69], [1.26, 10.34, 23.04], [0.0, 8.24, 23.46], [1.26, 6.07, 23.52], [3.79, 0.14, 0.59], [2.53, 2.31, 0.65], [3.79, 4.42, 1.07], [2.53, 6.72, 1.41], [3.79, 8.96, 1.5], [3.79, 3.03, 22.61], [2.53, 0.79, 22.69], [3.79, 10.34, 23.04], [2.53, 8.24, 23.46], [3.79, 6.07, 23.52], [6.32, 0.14, 0.59], [5.06, 2.31, 0.65], [6.32, 4.42, 1.07], [5.06, 6.72, 1.41], [6.32, 8.96, 1.5], [6.32, 3.03, 22.61], [5.06, 0.79, 22.69], [6.32, 10.34, 23.04], [5.06, 8.24, 23.46], [6.32, 6.07, 23.52], [8.85, 0.14, 0.59], [7.58, 2.31, 0.65], [8.85, 4.42, 1.07], [7.58, 6.72, 1.41], [8.85, 8.96, 1.5], [8.85, 3.03, 22.61], [7.58, 0.79, 22.69], [8.85, 10.34, 23.04], [7.58, 8.24, 23.46], [8.85, 6.07, 23.52], [-0.0, 10.95, 2.36], [1.26, 1.33, 2.7], [0.0, 3.47, 2.99], [1.26, 5.67, 3.31], [0.0, 7.9, 3.58], [1.26, 9.95, 4.19], [0.0, 0.26, 4.61], [1.26, 2.44, 4.94], [0.0, 4.62, 5.23], [1.26, 6.81, 5.54], [-0.0, 8.92, 6.04], [1.26, 11.04, 6.51], [0.01, 1.38, 6.85], [1.26, 3.58, 7.18], [0.01, 5.74, 7.47], [1.26, 7.9, 7.89], [-0.02, 9.98, 8.42], [1.26, 0.32, 8.77], [0.01, 2.53, 9.09], [1.26, 4.71, 9.5], [0.03, 6.86, 9.74], [1.26, 8.99, 10.37], [-0.02, 11.13, 10.62], [1.26, 1.53, 11.0], [0.02, 3.65, 11.42], [1.26, 11.71, 12.64], [0.0, 9.53, 12.67], [1.26, 6.16, 15.28], [-0.04, 5.01, 13.48], [1.26, 2.83, 13.53], [-0.0, 0.87, 14.44], [1.26, 10.51, 14.73], [0.02, 8.34, 14.94], [0.0, 3.92, 15.65], [1.26, 1.88, 16.26], [0.0, 11.59, 16.67], [1.26, 9.41, 16.93], [0.01, 7.24, 17.22], [1.26, 5.06, 17.57], [0.0, 2.94, 18.09], [1.26, 0.82, 18.59], [0.0, 10.49, 18.89], [1.26, 8.32, 19.17], [-0.0, 6.14, 19.48], [1.26, 3.99, 19.93], [-0.0, 1.94, 20.53], [1.26, 11.56, 20.81], [0.0, 9.37, 21.12], [1.26, 7.23, 21.4], [0.0, 5.02, 21.74], [2.53, 10.95, 2.37], [3.79, 1.32, 2.69], [2.53, 3.47, 2.99], [3.79, 5.66, 3.31], [2.53, 7.9, 3.58], [3.8, 9.95, 4.19], [2.52, 0.26, 4.61], [3.79, 2.43, 4.92], [2.53, 4.62, 5.23], [3.79, 6.81, 5.54], [2.53, 8.92, 6.04], [3.8, 11.05, 6.52], [2.52, 1.38, 6.85], [3.79, 3.55, 7.14], [2.52, 5.74, 7.47], [3.79, 7.88, 7.89], [2.55, 9.98, 8.42], [3.78, 0.32, 8.75], [2.52, 2.53, 9.09], [3.79, 4.66, 9.37], [2.5, 6.86, 9.74], [3.78, 8.84, 10.56], [2.54, 11.13, 10.62], [3.78, 1.54, 10.99], [2.51, 3.65, 11.42], [3.75, 5.78, 11.48], [3.8, 11.73, 12.65], [2.52, 9.53, 12.66], [3.85, 7.42, 13.13], [2.56, 5.01, 13.49], [3.81, 2.81, 13.52], [2.53, 0.87, 14.44], [3.78, 10.52, 14.74], [2.5, 8.34, 14.94], [3.79, 6.17, 15.34], [2.53, 3.92, 15.65], [3.8, 1.89, 16.25], [2.52, 11.59, 16.66], [3.78, 9.41, 16.96], [2.52, 7.24, 17.22], [3.79, 5.05, 17.57], [2.53, 2.94, 18.09], [3.79, 0.83, 18.59], [2.52, 10.49, 18.89], [3.79, 8.31, 19.18], [2.53, 6.14, 19.48], [3.79, 3.99, 19.93], [2.53, 1.94, 20.53], [3.79, 11.57, 20.81], [2.53, 9.37, 21.12], [3.79, 7.23, 21.4], [2.53, 5.02, 21.74], [5.06, 10.95, 2.37], [6.32, 1.32, 2.69], [5.06, 3.46, 2.99], [6.32, 5.66, 3.3], [5.06, 7.9, 3.58], [6.32, 9.95, 4.2], [5.05, 0.25, 4.6], [6.32, 2.43, 4.92], [5.06, 4.61, 5.22], [6.32, 6.81, 5.53], [5.06, 8.92, 6.05], [6.32, 11.04, 6.54], [5.06, 1.37, 6.84], [6.32, 3.55, 7.14], [5.05, 5.73, 7.45], [6.32, 7.88, 7.9], [5.06, 9.94, 8.48], [6.32, 0.31, 8.74], [5.05, 2.5, 9.07], [6.32, 4.65, 9.36], [5.04, 6.85, 9.71], [6.32, 8.85, 10.55], [5.06, 11.09, 10.64], [6.32, 1.53, 10.98], [5.06, 3.63, 11.4], [6.32, 5.79, 11.47], [6.32, 11.72, 12.65], [5.06, 9.55, 12.7], [6.32, 7.44, 13.14], [5.06, 5.1, 13.46], [6.32, 2.86, 13.54], [5.07, 0.87, 14.44], [6.32, 10.52, 14.75], [5.06, 8.39, 15.06], [6.32, 6.18, 15.34], [5.05, 3.94, 15.62], [6.32, 1.9, 16.25], [5.05, 11.59, 16.67], [6.32, 9.42, 16.98], [5.05, 7.24, 17.26], [6.32, 5.05, 17.57], [5.06, 2.94, 18.09], [6.32, 0.83, 18.59], [5.05, 10.49, 18.9], [6.32, 8.31, 19.19], [5.06, 6.14, 19.49], [6.32, 3.99, 19.93], [5.06, 1.94, 20.53], [6.32, 11.56, 20.81], [5.06, 9.37, 21.12], [6.32, 7.22, 21.41], [5.06, 5.01, 21.75], [7.58, 10.95, 2.37], [8.85, 1.32, 2.7], [7.58, 3.46, 2.99], [8.85, 5.66, 3.3], [7.58, 7.9, 3.58], [8.85, 9.95, 4.19], [7.59, 0.25, 4.6], [8.85, 2.43, 4.92], [7.58, 4.61, 5.22], [8.85, 6.81, 5.53], [7.58, 8.92, 6.05], [8.84, 11.05, 6.52], [7.59, 1.37, 6.84], [8.85, 3.55, 7.14], [7.59, 5.73, 7.45], [8.86, 7.88, 7.89], [7.58, 9.94, 8.48], [8.86, 0.32, 8.75], [7.59, 2.51, 9.07], [8.85, 4.65, 9.37], [7.59, 6.85, 9.71], [8.86, 8.84, 10.57], [7.58, 11.09, 10.64], [8.86, 1.54, 10.99], [7.58, 3.63, 11.4], [8.89, 5.78, 11.48], [8.85, 11.73, 12.65], [7.58, 9.55, 12.7], [8.78, 7.42, 13.14], [7.58, 5.1, 13.46], [8.83, 2.81, 13.52], [7.58, 0.87, 14.44], [8.86, 10.52, 14.74], [7.58, 8.39, 15.06], [8.85, 6.17, 15.34], [7.59, 3.94, 15.62], [8.85, 1.89, 16.25], [7.59, 11.59, 16.67], [8.86, 9.41, 16.96], [7.59, 7.24, 17.26], [8.85, 5.05, 17.57], [7.58, 2.94, 18.09], [8.85, 0.83, 18.59], [7.59, 10.49, 18.9], [8.85, 8.31, 19.18], [7.58, 6.14, 19.49], [8.85, 3.99, 19.92], [7.58, 1.94, 20.53], [8.85, 11.57, 20.81], [7.59, 9.37, 21.12], [8.85, 7.22, 21.4], [7.58, 5.01, 21.74], [1.26, 7.06, 12.29]], "top_of_the_easiest_route_A": [[1.26, 0.14, 0.59], [0.0, 2.31, 0.65], [1.26, 4.42, 1.07], [0.0, 6.72, 1.41], [1.26, 8.96, 1.5], [1.26, 3.03, 22.61], [0.0, 0.79, 22.69], [1.26, 10.34, 23.04], [0.0, 8.24, 23.46], [1.26, 6.07, 23.52], [3.79, 0.14, 0.59], [2.53, 2.31, 0.65], [3.79, 4.42, 1.07], [2.53, 6.72, 1.41], [3.79, 8.96, 1.5], [3.79, 3.03, 22.61], [2.53, 0.79, 22.69], [3.79, 10.34, 23.04], [2.53, 8.24, 23.46], [3.79, 6.07, 23.52], [6.32, 0.14, 0.59], [5.06, 2.31, 0.65], [6.32, 4.42, 1.07], [5.06, 6.72, 1.41], [6.32, 8.96, 1.5], [6.32, 3.03, 22.61], [5.06, 0.79, 22.69], [6.32, 10.34, 23.04], [5.06, 8.24, 23.46], [6.32, 6.07, 23.52], [8.85, 0.14, 0.59], [7.58, 2.31, 0.65], [8.85, 4.42, 1.07], [7.58, 6.72, 1.41], [8.85, 8.96, 1.5], [8.85, 3.03, 22.61], [7.58, 0.79, 22.69], [8.85, 10.34, 23.04], [7.58, 8.24, 23.46], [8.85, 6.07, 23.52], [0.0, 10.95, 2.36], [1.26, 1.3, 2.7], [-0.0, 3.44, 2.98], [1.26, 5.64, 3.29], [0.0, 7.88, 3.57], [1.26, 9.93, 4.18], [-0.0, 0.22, 4.63], [1.26, 2.39, 4.92], [-0.01, 4.58, 5.2], [1.26, 6.77, 5.51], [0.0, 8.89, 6.01], [1.26, 10.99, 6.55], [0.01, 1.32, 6.88], [1.24, 3.53, 7.1], [-0.01, 5.68, 7.42], [1.26, 7.84, 7.83], [-0.01, 9.88, 8.48], [1.3, 0.27, 8.83], [0.06, 2.44, 9.14], [1.25, 4.64, 9.38], [-0.02, 6.81, 9.62], [1.26, 8.78, 10.56], [-0.0, 11.02, 10.63], [0.07, 3.61, 11.42], [1.2, 5.99, 11.47], [1.28, 11.67, 12.64], [0.02, 9.5, 12.71], [1.28, 7.47, 13.23], [0.01, 5.18, 13.47], [1.28, 2.99, 13.58], [0.01, 0.94, 14.35], [1.26, 10.57, 14.76], [-0.02, 8.44, 15.08], [1.25, 6.23, 15.4], [-0.0, 4.0, 15.64], [1.27, 1.94, 16.19], [-0.0, 11.66, 16.65], [1.26, 9.48, 17.0], [-0.01, 7.29, 17.29], [1.26, 5.09, 17.6], [0.0, 2.97, 18.06], [1.26, 0.87, 18.58], [-0.0, 10.54, 18.9], [1.26, 8.36, 19.2], [-0.0, 6.17, 19.51], [1.26, 4.01, 19.92], [-0.0, 1.96, 20.53], [1.27, 11.59, 20.81], [-0.0, 9.39, 21.12], [1.26, 7.24, 21.42], [-0.0, 5.02, 21.74], [2.53, 10.94, 2.36], [3.79, 1.3, 2.7], [2.53, 3.44, 2.98], [3.79, 5.64, 3.29], [2.53, 7.88, 3.57], [3.79, 9.93, 4.18], [2.53, 0.21, 4.62], [3.79, 2.39, 4.92], [2.53, 4.58, 5.2], [3.79, 6.77, 5.51], [2.53, 8.89, 6.01], [3.79, 10.99, 6.55], [2.53, 1.32, 6.83], [3.82, 3.53, 7.1], [2.53, 5.68, 7.42], [3.79, 7.84, 7.83], [2.53, 9.88, 8.48], [3.76, 0.27, 8.83], [2.53, 2.56, 8.92], [3.8, 4.64, 9.38], [2.53, 6.83, 9.64], [3.79, 8.78, 10.56], [2.53, 11.05, 10.63], [2.53, 4.01, 11.46], [3.86, 6.0, 11.47], [3.78, 11.67, 12.64], [2.53, 9.53, 12.7], [3.78, 7.47, 13.24], [2.53, 5.26, 13.51], [3.78, 2.99, 13.58], [2.53, 0.93, 14.3], [3.8, 10.57, 14.76], [2.53, 8.45, 15.11], [3.8, 6.23, 15.4], [2.53, 4.02, 15.66], [3.78, 1.94, 16.19], [2.53, 11.65, 16.66], [3.8, 9.48, 17.0], [2.53, 7.29, 17.3], [3.8, 5.09, 17.6], [2.53, 2.97, 18.06], [3.79, 0.87, 18.58], [2.53, 10.54, 18.9], [3.79, 8.36, 19.2], [2.53, 6.17, 19.52], [3.79, 4.01, 19.92], [2.53, 1.96, 20.53], [3.79, 11.59, 20.81], [2.53, 9.39, 21.13], [3.79, 7.24, 21.42], [2.53, 5.01, 21.75], [5.06, 10.95, 2.36], [6.32, 1.3, 2.7], [5.06, 3.44, 2.98], [6.32, 5.64, 3.29], [5.06, 7.88, 3.57], [6.32, 9.93, 4.17], [5.06, 0.22, 4.63], [6.32, 2.39, 4.93], [5.07, 4.58, 5.2], [6.32, 6.77, 5.5], [5.06, 8.89, 6.01], [6.32, 10.99, 6.54], [5.05, 1.32, 6.88], [6.33, 3.48, 7.16], [5.07, 5.68, 7.42], [6.33, 7.84, 7.82], [5.06, 9.88, 8.48], [6.3, 0.26, 8.78], [4.99, 2.44, 9.14], [6.32, 4.57, 9.36], [5.08, 6.81, 9.62], [6.3, 8.69, 10.62], [5.06, 11.02, 10.63], [6.26, 1.5, 11.02], [4.99, 3.6, 11.42], [6.33, 5.77, 11.44], [6.27, 11.62, 12.61], [5.04, 9.5, 12.71], [6.31, 7.42, 13.14], [5.05, 5.18, 13.47], [6.31, 2.94, 13.56], [5.05, 0.94, 14.36], [6.32, 10.57, 14.77], [5.08, 8.44, 15.08], [6.32, 6.22, 15.36], [5.06, 4.0, 15.64], [6.32, 1.94, 16.2], [5.06, 11.66, 16.65], [6.33, 9.48, 16.99], [5.06, 7.29, 17.29], [6.32, 5.09, 17.58], [5.06, 2.97, 18.06], [6.32, 0.87, 18.58], [5.06, 10.54, 18.9], [6.32, 8.36, 19.2], [5.06, 6.17, 19.51], [6.32, 4.01, 19.91], [5.06, 1.96, 20.53], [6.32, 11.59, 20.81], [5.06, 9.39, 21.12], [6.32, 7.24, 21.42], [5.06, 5.02, 21.74], [7.58, 10.94, 2.36], [8.85, 1.3, 2.7], [7.58, 3.44, 2.99], [8.85, 5.64, 3.29], [7.58, 7.88, 3.58], [8.85, 9.93, 4.17], [7.58, 0.21, 4.62], [8.85, 2.39, 4.93], [7.58, 4.57, 5.21], [8.85, 6.77, 5.5], [7.58, 8.9, 6.0], [8.85, 10.99, 6.54], [7.59, 1.31, 6.86], [8.85, 3.48, 7.16], [7.59, 5.66, 7.43], [8.84, 7.84, 7.82], [7.58, 9.86, 8.45], [8.87, 0.26, 8.78], [7.59, 2.42, 9.11], [8.85, 4.57, 9.36], [7.58, 6.79, 9.64], [8.86, 8.69, 10.62], [7.58, 10.81, 10.64], [8.92, 1.5, 11.02], [7.59, 3.58, 11.42], [8.84, 5.77, 11.44], [8.9, 11.62, 12.61], [7.59, 9.49, 12.75], [8.86, 7.42, 13.14], [7.59, 5.15, 13.46], [8.86, 2.94, 13.56], [7.59, 0.93, 14.38], [8.85, 10.57, 14.77], [7.58, 8.42, 15.05], [8.84, 6.22, 15.36], [7.59, 3.99, 15.64], [8.86, 1.94, 16.2], [7.59, 11.67, 16.65], [8.84, 9.48, 16.99], [7.58, 7.29, 17.28], [8.85, 5.09, 17.58], [7.59, 2.97, 18.06], [8.85, 0.87, 18.58], [7.59, 10.54, 18.9], [8.85, 8.36, 19.2], [7.58, 6.17, 19.5], [8.85, 4.01, 19.91], [7.58, 1.96, 20.53], [8.85, 11.59, 20.81], [7.58, 9.39, 21.12], [8.85, 7.24, 21.42], [7.58, 5.02, 21.74], [2.52, 1.54, 11.25]]}, "notes_on_the_results": {"doubts": ["For Zr as an interstitial, or on a site beside an interstitial Cu atom, at the boundary: its highest hop along [11-3] moves 4 atoms at once, by 9.9 Å in all, in a cell only 10.1 Å wide, so its barrier may depend on that width."]}, "run_times": ["search for forms and paths on the learned potential PET-MAD, 22 runs (107 to 249 atoms): 1 to 4,413 s each on 8 vCPUs (AMD EPYC, AMD EPYC 9755).", "search for forms and paths on the learned potential PET-MAD, 3 runs (247 to 249 atoms): 64 to 19,292 s each on 16 vCPUs (AMD EPYC 9755).", "force constants on the learned potential PET-MAD, from which DFT's optimiser starts, 28 runs (247 to 249 atoms): 100 to 466 s each on 8 vCPUs (AMD EPYC 9755).", "r²SCAN relaxations of forms, paths and saddles in the DFT code, 33 runs (247 to 249 atoms): 11 to 160 s each on one H100.", "r²SCAN single point, with a search for lower electronic states, in the DFT code, 21 runs (108 to 249 atoms): 33 to 90 s each on one H100.", "PBEsol stresses of the perfect crystal, for its lattice, in the DFT code (1 atoms): 4 s on 16 vCPUs (AMD EPYC).", "PBEsol single point, with a search for lower electronic states, in the DFT code, 9 runs (247 to 249 atoms): 41 to 45 s each on one H100.", "RPBE stresses of the perfect crystal, for its lattice, in the DFT code (1 atoms): 5 s on 16 vCPUs (AMD EPYC).", "RPBE single point, with a search for lower electronic states, in the DFT code, 9 runs (247 to 249 atoms): 43 to 52 s each on one H100.", "r²SCAN single point, with a search for lower electronic states, in the DFT code (248 atoms): 76 s on one H200.", "PBEsol single point, with a search for lower electronic states, in the DFT code (248 atoms): 39 s on one H200.", "RPBE single point, with a search for lower electronic states, in the DFT code (248 atoms): 40 s on one H200.", "r²SCAN relaxations of forms, paths and saddles in the DFT code, 5 runs (107 to 108 atoms): 172 to 325 s each on 8 vCPUs (AMD EPYC 9755, Intel Xeon 6975P-C).", "PBEsol single point, with a search for lower electronic states, in the DFT code, 4 runs (107 to 108 atoms): 311 to 636 s each on 8 vCPUs (AMD EPYC, AMD EPYC 9755).", "RPBE single point, with a search for lower electronic states, in the DFT code, 4 runs (107 to 108 atoms): 339 to 738 s each on 8 vCPUs (AMD EPYC, AMD EPYC 9755).", "r²SCAN single point, with a search for lower electronic states, in the DFT code, 5 runs (107 to 108 atoms): 371 to 861 s each on 16 vCPUs (AMD EPYC, AMD EPYC 9755, Intel Xeon 6975P-C)."]}